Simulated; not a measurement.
{"formula": "Bi4Si3O12", "space_group": "I-43d", "property": "vacancy", "of": {"defect": "O vacancy", "charge": 0}, "method": {"name": "r²SCAN supercell, relaxed in a fixed cell", "program": "dft", "known_error": "In 25 pure metals the vacancy's energy was 0.3 eV from the measured one on average and up to 1.1 eV off, and O's in twelve oxides 0.8 eV and up to 1.9; no alloy or metallic compound was checked, and of magnetic compounds only two oxides, whose O vacancies were 0.3 and 0.9 eV too high."}, "notes": ["It is in a supercell of 76 atoms that repeats every 10.3 Å.", "In the compound the chemical potential of O is at most its element's, and wherever it is lower, the vacancy costs less by as much.", "Only the neutral defect was calculated, though in a crystal with a gap a charged one may cost less.", "The values leave out spin–orbit coupling.", "The remaining notes are on the crystal's structure and ground state.", "With spin–orbit coupling a gap in r²SCAN is usually too narrow, so it needn't be nearer the real one than the gap without."], "caution": "The crystal's structure or ground state is in some doubt; see the notes after the results.", "values": {"formation_energy_with_its_atom_put_in_its_element_eV": 4.96, "the_same_with_no_atom_moved_eV": 5.51, "element_as": "O₂ molecules", "change_of_net_moment_muB": 0.0}, "structure": {"cell": {"a": 10.311}, "sites": [["Bi", "16c", 0.0839, 0.0839, 0.0839], ["Si", "12a", 0.375, 0, 0.25], ["O", "48e", 0.038, 0.1179, 0.6903]], "relaxed_in": "r²SCAN", "starting_structure": "a measured one from the Crystallography Open Database"}, "ground_state": {"method": "r²SCAN", "program": "dft", "energy_above_hull_meV_per_atom": 0, "magnetic_order": "none"}, "notes_on_the_results": {"notes": ["Relaxing moves the nearest atom, Si, by 0.15 Å inwards. The only distance that shortens by 0.4 Å or more, to under 3.6 Å, is Bi–Si, from 3.56 to 2.97 Å.", "The crystal's gap in r²SCAN is 4.57 eV, and the vacancy leaves 2.0 electrons in it, about 0.9 eV above the valence band. Its empty levels lie down to about 0.3 eV under the conduction band.", "A learned potential (PET-OMat) gave DFT its first guess, and found no other low minimum by pushing the atoms around this vacancy. From the undistorted crystal, DFT reached the same energy.", "The remaining notes are on the crystal's structure and ground state.", "The ground state's band edges weren't searched for again with spin–orbit coupling, so its gap with that may be too wide.", "Without spin–orbit coupling, a wide gap in r²SCAN of an oxide of Bi is typically within about 10% of the measured edge of absorption."]}, "run_times": {"this_property": ["The learned potential PET-OMat, relaxations of a supercell with a vacancy (75 atoms, 1 defect position): 74 s on 16 vCPUs (Intel Xeon).", "r²SCAN relaxation in a fixed cell, 3 runs (2×2×2 k-mesh): from 1.8 min (76 atoms, 5 steps) to 4.8 min (75 atoms, 10 steps) on 16 vCPUs (AMD EPYC), summing to 8.7 min.", "r²SCAN single point, 6 runs (75 atoms): from 40 s (2×2×2 k-mesh) to 4.2 min (2×2×2 k-mesh, spin-polarised) on 16 vCPUs, summing to 12 min.", "r²SCAN single point, 2 runs (38 atoms): 23 s (54 k-points) and 23 s (16 k-points) on 4 vCPUs.", "Together these used 6.0 vCPU-hours.", "Its runs, timed or not, include those on the perfect crystal, but not any shared ones behind its element's energy."]}}